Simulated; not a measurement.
{"formula": "C2H12BI3N2", "space_group": "P2_1/m", "property": "electric field gradients and quadrupole couplings", "method": {"name": "r²SCAN+rVV10", "program": "dft", "known_error": "In our tests on 74 crystals, 83 quadrupole couplings of various elements lay typically 10% from the measured ones, and within 25% four times in five, though small ones can be far off."}, "notes": ["The gradients are for atoms at rest. Vzz is the tensor's principal value of largest size. A coupling is the size of eQVzz/h, for the isotope's tabulated quadrupole moment Q (Stone, IAEA, INDC(NDS)-0833, 2021). A site's number counts its element's sites in the structure's order.", "Spin–orbit coupling is left out, which can move the gradients at and beside I. In our tests it moved some heavy elements' by next to nothing, and Bi's in Bi₂Se₃ by over half.", "Our tests had no ²H, and no ¹⁴N in a molecule. Where water or a CH₃, NH₃ or NH₄ group turns, a measured coupling is an average, and can be far smaller.", "The remaining notes are on the crystal's structure and ground state.", "With spin–orbit coupling a gap in r²SCAN+rVV10 is usually too narrow, so it needn't be nearer the real one than the gap without."], "caution": "The crystal's structure or ground state is in some doubt; see the notes after the results.", "structure": {"cell": {"a": 9.187, "b": 7.131, "c": 9.418, "beta": 119.37}, "sites": [["C", "2e", 0.1414, 0.25, 0.0004], ["C", "2e", 0.1642, 0.25, 0.4733], ["H", "2e", 0.2195, 0.25, 0.1324], ["H", "2e", 0.2515, 0.25, 0.4264], ["H", "4f", 0.0573, 0.1083, 0.6893], ["H", "4f", 0.0629, 0.1257, 0.96], ["H", "4f", 0.0862, 0.1252, 0.4327], ["H", "4f", 0.3246, 0.1347, 0.9643], ["H", "4f", 0.3358, 0.135, 0.6909], ["B", "2e", 0.1388, 0.25, 0.73], ["N", "2e", 0.2484, 0.25, 0.9227], ["N", "2e", 0.259, 0.25, 0.6544], ["I", "2e", 0.6364, 0.25, 0.3396], ["I", "2e", 0.6621, 0.25, 0.6582], ["I", "2e", 0.6943, 0.25, 0.9913]], "relaxed_in": "r²SCAN+rVV10", "starting_structure": "a measured one from the Crystallography Open Database"}, "values": {"sites": {"C1": {"Vzz_1e21_V_per_m2": 3.77, "asymmetry": 0.0}, "C2": {"Vzz_1e21_V_per_m2": 3.9, "asymmetry": 0.07}, "H1": {"Vzz_1e21_V_per_m2": 2.75, "asymmetry": 0.08, "isotope": "2H", "quadrupole_coupling_size_MHz": 0.19, "highest_NQR_line_MHz": 0.146}, "H2": {"Vzz_1e21_V_per_m2": 2.76, "asymmetry": 0.08, "isotope": "2H", "quadrupole_coupling_size_MHz": 0.19, "highest_NQR_line_MHz": 0.147}, "H3": {"Vzz_1e21_V_per_m2": 1.9, "asymmetry": 0.08, "isotope": "2H", "quadrupole_coupling_size_MHz": 0.131, "highest_NQR_line_MHz": 0.101}, "H4": {"Vzz_1e21_V_per_m2": 2.8, "asymmetry": 0.08, "isotope": "2H", "quadrupole_coupling_size_MHz": 0.193, "highest_NQR_line_MHz": 0.149}, "H5": {"Vzz_1e21_V_per_m2": 2.74, "asymmetry": 0.08, "isotope": "2H", "quadrupole_coupling_size_MHz": 0.19, "highest_NQR_line_MHz": 0.146}, "H6": {"Vzz_1e21_V_per_m2": 3.18, "asymmetry": 0.04, "isotope": "2H", "quadrupole_coupling_size_MHz": 0.22, "highest_NQR_line_MHz": 0.167}, "H7": {"Vzz_1e21_V_per_m2": 3.16, "asymmetry": 0.04, "isotope": "2H", "quadrupole_coupling_size_MHz": 0.218, "highest_NQR_line_MHz": 0.166}, "B": {"Vzz_1e21_V_per_m2": -1.9, "asymmetry": 0.75, "isotope": "11B", "quadrupole_coupling_size_MHz": 1.86, "highest_NQR_line_MHz": 1.02}, "N1": {"Vzz_1e21_V_per_m2": -3.63, "asymmetry": 0.47, "isotope": "14N", "quadrupole_coupling_size_MHz": 1.79, "highest_NQR_line_MHz": 1.56}, "N2": {"Vzz_1e21_V_per_m2": -3.53, "asymmetry": 0.46, "isotope": "14N", "quadrupole_coupling_size_MHz": 1.75, "highest_NQR_line_MHz": 1.51}, "I1": {"Vzz_1e21_V_per_m2": 78.2, "asymmetry": 0.14, "Vzz_axis": "along c (towards a neighbouring I)", "isotope": "127I", "quadrupole_coupling_size_MHz": 1301, "highest_NQR_line_MHz": 389}, "I2": {"Vzz_1e21_V_per_m2": 140, "asymmetry": 0.01, "Vzz_axis": "towards a neighbouring I", "isotope": "127I", "quadrupole_coupling_size_MHz": 2330, "highest_NQR_line_MHz": 699}, "I3": {"Vzz_1e21_V_per_m2": 57.4, "asymmetry": 0.08, "Vzz_axis": "along c (towards a neighbouring I)", "isotope": "127I", "quadrupole_coupling_size_MHz": 955, "highest_NQR_line_MHz": 286}}}, "ground_state": {"method": "r²SCAN+rVV10", "program": "dft", "energy_above_hull_meV_per_atom": 112, "magnetic_order": "none"}, "notes_on_the_results": {"notes": ["By Löwdin's projections, I1's p orbital along the axis of Vzz holds 1.40 electrons, and the two across it 1.94 each on average; I2's p orbital along the axis of Vzz holds 1.09 electrons, and the two across it 1.98 each on average; I3's p orbital along the axis of Vzz holds 1.52 electrons, and the two across it 1.93 each on average. These counts move charge from anions to cations, so they compare only between sites with like neighbours, and to about 0.03 electron. In our tests such counts followed large changes of a gradient, but not always those of about 10%.", "The remaining notes are on the crystal's structure and ground state.", "In our tests on crystals of molecules, so narrow a gap in r²SCAN+rVV10 was typically 25 to 40% narrower than HSE06's, which may itself be too narrow."]}, "run_times": {"this_property": ["r²SCAN+rVV10 single point with electric field gradients (40 atoms, 80 k-points): 14 s on 16 vCPUs (AMD EPYC).", "r²SCAN+rVV10 single point (40 atoms, 80 k-points): 16 s on 16 vCPUs (AMD EPYC).", "Together these used 8.0 vCPU-minutes."]}}